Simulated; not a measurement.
{"formula": "NiRuRhIr", "space_group": "R3m", "property": "orbital make-up of the electronic states", "method": {"name": "r²SCAN, with Löwdin's projections of the states", "program": "our DFT code", "known_error": "In our tests on 61 crystals, our DFT code and VASP agreed within 0.05 eV on a centre and 1 point on a share nine times in ten, but another choice of orbitals often changes a share by 10 to 60% of itself, and typically moves a centre by 0.1 eV, or by 0.3 for an early metal's d and 0.7 for a metal's p."}, "notes": ["Our DFT code projects the states on free atoms' orbitals, made orthogonal by Löwdin's method, and our own script averages over energy, so counts and shares are approximate.", "A shell's centre is the mean energy of the middle 80% of its filled states, over all its element's atoms, and its marks are the means around their 10% and 90% points. Its count includes its share of the bonds, so a formally empty shell has one too.", "Energies are from the Fermi level, and states are counted down to −12 eV. A shell may have gaps between its marks, so its centre is a mean and needn't be a level. Weight in a distant band can pull a mark far out, and the centre too.", "Densities of states are of both spins, and are converged to about 5%, except beside narrow peaks and in dips. Those at the Fermi level are averaged over about 0.1 eV, so beside a steep edge they take in its tail.", "The rest of the states lies in shells that aren't named, such as most elements' outer s, or in no orbital, as between the atoms. Most metals' empty p shells aren't projected on, so their neighbours' counts and shares take in part of that weight.", "These states are calculated without spin–orbit coupling, which would split Ir 5d.", "The remaining notes are on the crystal's structure and ground state.", "r²SCAN can give a metal moments that are too large, or that the real one lacks, and can choose the wrong order."], "caution": "The crystal's structure or ground state is in some doubt; see the notes after the results.", "values": {"filled_shells": {"Ni 3d": {"electrons_per_atom": 8.7, "centre_eV": -1.95, "lower_mark_eV": -4.0, "upper_mark_eV": -0.5}, "Ru 4d": {"electrons_per_atom": 7.1, "centre_eV": -3.45, "lower_mark_eV": -6.2, "upper_mark_eV": -0.8}, "Rh 4d": {"electrons_per_atom": 8.2, "centre_eV": -3.2, "lower_mark_eV": -5.4, "upper_mark_eV": -0.8}, "Ir 5d": {"electrons_per_atom": 7.8, "centre_eV": -4.09, "lower_mark_eV": -6.7, "upper_mark_eV": -1.1}}, "states_at_the_fermi_level_per_eV_per_atom": 1.2, "mean_states_per_eV_per_atom_in_ranges_from_the_fermi_level": {"−1.5 to 0 eV": 1.29, "−0.3 to 0 eV": 1.27, "0 to 0.3 eV": 1.25, "0 to 1.5 eV": 1.06}, "shares_at_the_fermi_level_percent": {"Ni 3d": 30, "Ru 4d": 24, "Rh 4d": 23, "Ir 5d": 18, "the rest": 5}, "states_at_the_fermi_level_per_eV_per_atom_of_its_element": {"Ni 3d": 1.43, "Ru 4d": 1.15, "Rh 4d": 1.08, "Ir 5d": 0.87}}, "structure": {"cell": {"a": 2.683, "c": 25.356}, "sites": [["Ni", "3a", 0, 0, 0], ["Ru", "3a", 0, 0, 0.1661], ["Rh", "3a", 0, 0, 0.5844], ["Ir", "3a", 0, 0, 0.4146]], "relaxed_in": "r²SCAN", "starting_structure": "a calculated one from the Alexandria database"}, "ground_state": {"method": "r²SCAN", "program": "our DFT code", "energy_above_hull_meV_per_atom": 68, "magnetic_order": "antiferromagnetic", "kind_of_order_is_decided_in_this_method": false}, "notes_on_the_results": {"notes": ["Within 1.5 eV of the Fermi level the density of states, per eV and atom and averaged over about 0.1 eV, is highest (1.58) at the lower end of that range. Within 1.5 eV of the Fermi level it is lowest (0.37) at the upper end of that range.", "The remaining notes are on the crystal's structure and ground state.", "The magnetic order is undecided, since the lowest states are too close to rank with confidence."]}, "run_times": {"this_property": ["Our DFT code, r²SCAN single point with density of states (8 atoms, 15×15×15 k-mesh, 28×28×28 k-mesh for the density of states, spin-polarised): 3.8 min on 16 vCPUs (AMD EPYC)."]}}